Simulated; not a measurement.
{"formula": "Ru2GaSn", "space_group": "P4/mmm", "property": "electric field gradients and quadrupole couplings", "method": {"name": "r²SCAN", "program": "dft", "known_error": "In our tests on 74 crystals, 83 quadrupole couplings of various elements lay typically 10% from the measured ones, and within 25% four times in five, though small ones can be far off."}, "notes": ["The gradients are for atoms at rest. Vzz is the tensor's principal value of largest size. A coupling is the size of eQVzz/h, for the isotope's tabulated quadrupole moment Q (Stone, IAEA, INDC(NDS)-0833, 2021).", "Spin–orbit coupling is left out, which can move the gradients at and beside Sn. In our tests it moved some heavy elements' by next to nothing, and Bi's in Bi₂Se₃ by over half."], "caution": "Some of these results are doubtful; see the notes after them.", "values": {"sites": {"Ru": {"Vzz_1e21_V_per_m2": -0.75, "asymmetry": 0.57, "isotope": "101Ru", "quadrupole_coupling_size_MHz": 8.33, "highest_NQR_line_MHz": 2.37}, "Ga": {"Vzz_1e21_V_per_m2": -0.83, "asymmetry": 0.0, "Vzz_axis": "along c", "isotope": "69Ga", "quadrupole_coupling_size_MHz": 3.44, "highest_NQR_line_MHz": 1.72}, "Sn": {"Vzz_1e21_V_per_m2": 1.68, "asymmetry": 0.0}}}, "structure": {"cell": {"a": 4.384, "c": 3.119}, "sites": [["Ru", "2e", 0, 0.5, 0.5], ["Ga", "1a", 0, 0, 0], ["Sn", "1c", 0.5, 0.5, 0]], "relaxed_in": "r²SCAN", "starting_structure": "a calculated one from the Alexandria database"}, "ground_state": {"method": "r²SCAN", "program": "dft", "energy_above_hull_meV_per_atom": 39, "magnetic_order": "none"}, "notes_on_the_results": {"notes": ["By Löwdin's projections, Ga's p orbital along the axis of Vzz holds 0.74 electrons, and the two across it 0.72 each on average. These counts move charge from anions to cations, so they compare only between sites with like neighbours, and to about 0.03 electron. In our tests an imbalance of under 0.2 electron followed the gradient poorly.", "At Ru and Sn, a coarser mesh of k-points may change the gradient by up to a quarter, or by 0.04 × 10²¹ V/m² where it is small.", "The remaining notes are on the crystal's structure and ground state.", "Another structure of this formula, one built by analogy with a form of Ru₂GaGe, in space group Fm-3m, lies 18 meV per atom below the crystal."]}, "run_times": {"this_property": ["r²SCAN single point with electric field gradients (4 atoms, 16,200 k-points): 12 s on 16 vCPUs (Intel Xeon).", "r²SCAN single point with electric field gradients (4 atoms, 6,422 k-points): 21 s on 4 vCPUs (Intel Xeon).", "r²SCAN single point (4 atoms, 3,388 k-points): 19 s on 4 vCPUs (Intel Xeon).", "Together these used 5.9 vCPU-minutes."]}}